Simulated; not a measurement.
{"subject": "Segregation of O to the coherent interface of Ir(111) with Ru(0001)", "series": ["Guests at the coherent interface of Ir(111) with Ru(0001), in which the guest changes", "O at the interfaces of Ir (fcc), in which the other material or the faces that meet changes"], "method": "Plane-wave PAW r²SCAN, at a cutoff of 570 eV, with no spin–orbit coupling, zero-point energy or entropy. The periodic cell has 120 sites and one guest for every 0.77 nm² of the interface, 9.4 Å from its images. Its size is fixed, and its second interface, whose atoms are held, is 13.3 Å away across the Ir. The learned potential PET-MAD proposed forms at the interface from 35 starts. r²SCAN relaxed 6 of those forms, mostly the likeliest to be lowest. The perfect crystal, in a cell of 108 sites, was searched likewise. The starts had the guest both on sites and in holes, and an atom that it replaces goes to the perfect crystal. A guest beside a vacancy wasn't tried, and a large one may lie lower there. Nor was it tried on the sites of the Ru or inside that, where it may lie lower. Relaxations ran to 0.015 eV/Å, looser than the program's default, on 6 k-points with a Gaussian smearing of 0.25 eV. Each energy is a single point on 36 k-points, at a smearing of 0.15 eV, with a search for lower electronic states, extrapolated to no smearing. In those the program solves a few k-points and interpolates to the rest, which isn't its default, and the search's trials take a coarser mesh. The other cells' meshes are about as dense. The other methods are such single points on r²SCAN's lowest structures, scaled to their own volume of Ir: PBEsol (510 eV, lengths × 0.9959) and RPBE (510 eV, lengths × 1.011). Neighbours are an element's atoms up to 1.25 times as far as its nearest. A segregation energy is a form's energy less that of the guest's lowest form in the perfect crystal, so a negative one means that the interface binds it. Whether the guest would dissolve or precipitate isn't tested.", "known_errors": "In our tests on 6 cases at interfaces, twice the area moved the lowest segregation energy by 0.04 eV on average (8% of the mean size, and at most 0.11 eV), and the change in the work of separation by 0.07 eV on average (8% of the mean size, and at most 0.18 eV). Harder searches on other potentials found a form over 0.05 eV lower, in the bulk or at the interface, in none of 20 random cases, and on the faces in 4 of 20. None of those tests had a compound wire or SiO2. ", "lab_check": "Too few measurements could be compared to pass or fail our segregation energies at interfaces. Against the only one, a loosely measured enthalpy at Al's interface with Al₂O₃, r²SCAN bound the guest too weakly, by 57% of the measured size.", "clean_interface": {"method": "r²SCAN", "surface_cells_of_wire_and_partner": [1, 1], "angle_between_their_shortest_lattice_vectors_deg": 0.0, "wire_strain_percent": 0, "partner_principal_strains_percent": [0.5, 0.5], "wire_thickness_A": 13.3, "partner_thickness_A": 8.5, "wire_atoms_in_a_full_layer": 12, "wire_atoms_added_at_the_interface": 0, "wires_outer_layers": [{"atoms": 12, "spacing_from_the_partners_first_layer_A": 2.17}], "pairs_across_the_interface": {"Ir-Ru": {"shortest_A": 2.68, "within_3.44_A": {"pairs_per_nm2": 46.9, "mean_A": 2.68}}}, "work_of_separation_J_m2": 5.48, "work_of_parting_one_layer_within_the_wire_J_m2": 4.76, "found_by": "learned potentials' searches over translations and the number of the wire's atoms, with the lowest forms relaxed in r²SCAN. The orientation and termination were chosen, and the interface was kept sharp."}, "in_the_perfect_crystal": [{"form": "in place of Ir", "r²SCAN": {"site_without_the_guest": {"neighbours": "12 Ir at a mean 2.72 Å", "Voronoi_volume_A3": 14.2}, "guest_off_that_site_A": 1.2, "guest_to_neighbours_A": {"Ir": [1.98, 1.98, 1.98]}, "guest_Voronoi_volume_A3": 13.6, "largest_move_of_the_host_A": 0.14, "guest_Bader_charge_e": -0.85}}, {"form": "interstitial", "r²SCAN": {"nearest_site_of_the_clean_cell_A": 1.66, "guest_to_neighbours_A": {"Ir": [1.94, 1.94, 1.94, 1.94]}, "guest_Voronoi_volume_A3": 10.7, "largest_move_of_the_host_A": 0.28, "guest_Bader_charge_e": -0.95, "above_the_lowest_eV": 0.3}}], "at_the_interface": [{"form": "in place of Ir, on the plane", "such_places_per_nm2": 15.62, "r²SCAN": {"site_without_the_guest": {"neighbours": "3 Ru at a mean 2.68 Å and 9 Ir at a mean 2.73 Å", "Voronoi_volume_A3": 14.1}, "guest_off_that_site_A": 1.08, "guest_to_neighbours_A": {"Ru": [1.95, 1.95, 1.95]}, "guest_Voronoi_volume_A3": 13.2, "largest_move_of_the_host_A": 0.06, "guest_Bader_charge_e": -0.85, "segregation_energy_eV": -0.71}}, {"form": "interstitial, 0.5 Å from the plane, towards the Ru", "such_places_per_nm2": 15.62, "r²SCAN": {"nearest_site_of_the_clean_cell_A": 1.55, "guest_to_neighbours_A": {"Ir": [1.9], "Ru": [1.92, 1.92, 1.92]}, "guest_Voronoi_volume_A3": 10.1, "largest_move_of_the_host_A": 0.36, "guest_Bader_charge_e": -0.97, "segregation_energy_eV": -0.48}}, {"form": "interstitial, 0.6 Å from the plane", "such_places_per_nm2": 15.62, "r²SCAN": {"nearest_site_of_the_clean_cell_A": 1.64, "guest_to_neighbours_A": {"Ru": [1.93], "Ir": [1.94, 1.94, 1.94]}, "guest_Voronoi_volume_A3": 10.6, "largest_move_of_the_host_A": 0.29, "guest_Bader_charge_e": -0.97, "segregation_energy_eV": -0.04}}, {"form": "interstitial, 2.7 Å from the plane", "such_places_per_nm2": 15.62, "r²SCAN": {"nearest_site_of_the_clean_cell_A": 1.65, "guest_to_neighbours_A": {"Ir": [1.95, 1.95, 1.95, 1.95]}, "guest_Voronoi_volume_A3": 10.8, "largest_move_of_the_host_A": 0.31, "guest_Bader_charge_e": -0.96, "segregation_energy_eV": 0.01}}, {"form": "interstitial, 1.6 Å from the plane", "such_places_per_nm2": 15.62, "r²SCAN": {"nearest_site_of_the_clean_cell_A": 1.67, "guest_to_neighbours_A": {"Ir": [1.95, 1.95, 1.95, 1.95]}, "guest_Voronoi_volume_A3": 10.7, "largest_move_of_the_host_A": 0.28, "guest_Bader_charge_e": -0.96, "segregation_energy_eV": 0.08}}, {"form": "interstitial, 3.9 Å from the plane", "such_places_per_nm2": 15.62, "r²SCAN": {"nearest_site_of_the_clean_cell_A": 1.66, "guest_to_neighbours_A": {"Ir": [1.94, 1.94, 1.94, 1.95]}, "guest_Voronoi_volume_A3": 10.7, "largest_move_of_the_host_A": 0.28, "guest_Bader_charge_e": -0.95, "segregation_energy_eV": 0.19}}], "lowest_form": {"segregation_energy_eV": {"r²SCAN": -0.71, "PBEsol": -0.79, "RPBE": -0.71}, "agreement": "The methods agree on the sign. In r²SCAN, PBEsol and RPBE the interface binds the guest. They span 0.08 eV, or 10% of the largest."}, "cohesion": {"method": "The cell is parted between its two materials by 13 Å of vacuum, with a dipole correction, and relaxed. The change in the work of separation is the guest's energy on the faces less that in its lowest form at the interface (Rice and Wang's measure), so a positive one strengthens it and a negative one embrittles it. This is ideal brittle parting, with no plasticity, and it matters only as far as the guest gathers there. r²SCAN relaxed 5 of the potential's forms on the faces. The two materials stay joined at the cell's second interface.", "lab_check": "This sort missed its lab check, of the sign of a guest's effect on adhesion. With the guest in the lowest form that counted on either face, r²SCAN (in some cases r²SCAN+rVV10) had the right sign in 12 of 13 cases where it lowers a measured adhesion, and in 6 of 11 where it raises one (3 of 11 before we found values on oxides' faces unsound, and stopped counting them). With the guest kept on the wire's face those were 9 of 13 and 9 of 11. Most of the measurements are loose, and a bare face can be far more reactive than a real one.", "doubts": ["Some of these results are doubtful; see the notes after them."], "with_the_guest_on_the_face_of_the_wire": {"form": "added, 1.3 Å beyond the outermost plane of the face of Ir", "r²SCAN": {"guest_to_neighbours_A": {"Ir": [2.04, 2.04, 2.04]}, "largest_move_of_the_host_A": 0.08, "guest_Bader_charge_e": -0.82, "change_in_work_function_eV": 0.1, "segregation_energy_eV": -3.74}, "change_in_work_of_separation_eV_per_guest": {"r²SCAN": -3.03, "PBEsol": -3.27, "RPBE": -2.98}, "at_this_coverage": {"r²SCAN": {"J_m2": -0.63, "percent_of_the_clean_work": -11.5}}, "agreement": "The methods agree on the sign. In r²SCAN, PBEsol and RPBE it lowers the work of this parting, which isn't the easiest. They span 0.29 eV, or 9% of the largest."}, "with_the_guest_on_the_face_of_the_other_material": {"form": "added, 1.1 Å beyond the outermost plane of the face of Ru", "r²SCAN": {"guest_to_neighbours_A": {"Ru": [1.99, 1.99, 1.99]}, "largest_move_of_the_host_A": 0.12, "guest_Bader_charge_e": -0.92, "change_in_work_function_eV": 0.08, "segregation_energy_eV": -4.96}, "change_in_work_of_separation_eV_per_guest": {"r²SCAN": -4.25, "PBEsol": -4.42, "RPBE": -4.09}, "at_this_coverage": {"r²SCAN": {"J_m2": -0.89, "percent_of_the_clean_work": -16.2}}, "agreement": "The methods agree on the sign. In r²SCAN, PBEsol and RPBE it lowers the work of separation of the interface. They span 0.33 eV, or 7% of the largest."}, "notes_on_the_results": {"doubts": ["The clean Ir parts more easily within itself, so this isn't where the joint would break, and its own atoms may also gain by staying on the other face."]}}, "structure": {"about": "The lowest form at the interface, relaxed in r²SCAN, in Å, from the guest outwards. The interface is normal to z.", "cell": [[8.156, 4.709, 0.0], [-8.156, 4.709, 0.0], [0.0, 0.0, 21.83]], "atoms": "O 0.00 0.00 0.00; Ru -1.41 -0.81 1.07; Ru 0.00 1.63 1.07; Ru 1.41 -0.81 1.07; Ir -2.74 0.01 -1.11; Ir -1.36 -2.37 -1.11; Ir -1.37 2.37 -1.11; Ir 1.37 -2.38 -1.11; Ir 1.38 2.37 -1.11; Ir 2.74 0.01 -1.11; Ru 0.00 0.00 3.22; Ru -2.73 1.58 1.07; Ru 0.00 -3.15 1.07; Ru 2.73 1.58 1.07; Ir -1.34 0.78 -3.30; Ir 0.00 -1.55 -3.30; Ir 1.34 0.78 -3.30; Ru -2.71 0.00 3.19; Ru -1.36 -2.35 3.19; Ru 1.36 -2.35 3.19; Ru -1.36 2.36 3.19; Ru 1.36 2.35 3.19; Ru 2.72 0.00 3.19; Ru -2.72 -3.12 1.09; Ru -4.06 -0.79 1.09; Ru 4.06 -0.79 1.09; Ru 1.35 3.92 1.09; Ru 2.72 -3.12 1.09; Ru -1.34 3.92 1.09; Ir -2.70 -1.56 -3.33; Ir 0.00 3.12 -3.33; Ir 2.70 -1.56 -3.33; Ir -4.07 -2.35 -1.09; Ir 4.08 -2.35 -1.09; Ir -4.07 0.79 -3.34; Ir -1.35 -3.92 -3.34; Ir -2.72 3.14 -3.34; Ir 1.36 -3.92 -3.34; Ir 4.08 0.79 -3.33; Ir -5.43 0.00 -1.07; Ir 5.44 0.00 -1.07; Ru 0.00 1.57 5.32; Ru 1.36 -0.78 5.32; Ru -1.36 -0.79 5.32; Ru -4.08 -2.35 3.21; Ru 0.00 -4.71 3.21; Ru -4.07 2.36 3.21; Ir -1.35 -0.78 -5.54; Ir 0.00 1.57 -5.54; Ir 1.36 -0.78 -5.54; Ru -2.72 1.57 5.33; Ru 0.00 -3.14 5.33; Ru 2.72 1.57 5.33; Ru -5.44 0.00 3.19; Ru 5.44 0.00 3.19; Ir -2.71 1.57 -5.54; Ir 0.00 -3.13 -5.54; Ir 2.72 1.57 -5.54; Ir -5.43 -1.57 -3.33; Ru -2.72 -3.14 5.32; Ru -4.08 -0.78 5.32; Ru 4.08 -0.78 5.32; Ir -4.07 -0.78 -5.54; Ir -2.71 -3.14 -5.54; Ir -1.36 3.92 -5.54; Ir 2.72 -3.14 -5.54; Ir 1.36 3.92 -5.54; Ir 4.08 -0.78 -5.54; Ru 0.00 0.00 7.43; Ir 0.00 0.00 -7.76; Ru -5.44 1.57 5.32; Ru -2.72 0.00 7.43; Ru -1.36 -2.35 7.43; Ru -1.36 2.36 7.43; Ru 1.36 -2.35 7.43; Ru 2.72 0.00 7.43; Ru 1.36 2.36 7.43; Ir -8.15 0.00 -1.09; Ir -2.71 0.00 -7.76; Ir -1.35 -2.35 -7.76; Ir -1.35 2.36 -7.76; Ir 1.36 -2.35 -7.76; Ir 2.72 0.00 -7.76; Ir 1.36 2.36 -7.76; Ru -6.79 -0.78 5.32; Ru 6.80 -0.78 5.32; Ru -4.07 -2.35 7.43; Ru -4.07 2.36 7.43; Ru 0.00 -4.71 7.43; Ir -4.07 2.35 -7.75; Ir 0.00 -4.70 -7.75; Ir 4.08 2.35 -7.75; Ru -5.43 0.00 7.43; Ru 5.44 0.00 7.43; Ir -5.43 0.00 -7.76; Ir 5.44 0.00 -7.76; Ir -1.36 -0.78 9.60; Ir 0.00 1.57 9.60; Ir 1.36 -0.78 9.60; Ir 1.36 0.79 -9.98; Ir -1.35 0.79 -9.98; Ir 0.00 -1.57 -9.98; Ir -2.72 1.57 9.60; Ir 0.00 -3.14 9.60; Ir 2.72 1.57 9.60; Ir -2.72 -1.57 -9.98; Ir 2.72 -1.57 -9.98; Ir 0.00 3.14 -9.98; Ir -4.07 -0.78 9.60; Ir -2.72 -3.14 9.60; Ir 4.08 -0.78 9.60; Ir -4.07 0.79 -9.97; Ir -1.36 -3.92 -9.97; Ir 1.36 -3.92 -9.97; Ir -2.71 3.14 -9.97; Ir 4.08 0.79 -9.97; Ir -5.43 1.57 9.60; Ir -5.43 -1.57 -9.97; Ir -6.79 -0.78 9.60; Ir 6.80 -0.78 9.60"}, "run_times": ["relaxations with the learned potential PET-MAD, which propose the guest's sites, 3 runs (108 to 120 atoms): 111 to 153 s each on 16 vCPUs (AMD EPYC, Intel Xeon).", "r²SCAN relaxation, 11 runs (108 to 121 atoms): 135 to 729 s each on 8 vCPUs (AMD EPYC, Intel Xeon).", "r²SCAN single point, with a search for lower electronic states, in the DFT code, 2 runs (108 to 120 atoms): 302 to 888 s each on 16 vCPUs (AMD EPYC, Intel Xeon).", "r²SCAN single point, with a search for lower electronic states, in the DFT code, 11 runs (108 to 121 atoms): 45 to 90 s each on one H200.", "r²SCAN single point, with a search for lower electronic states, in the DFT code (109 atoms): 46 s on one H100.", "PBEsol stresses of the perfect crystal, for its lattice, in the DFT code (1 atoms): 5 s on 16 vCPUs (AMD EPYC).", "PBEsol single point, with a search for lower electronic states, in the DFT code, 8 runs (108 to 121 atoms): 22 to 43 s each on one H200.", "RPBE stresses of the perfect crystal, for its lattice, in the DFT code (1 atoms): 5 s on 16 vCPUs (AMD EPYC).", "RPBE single point, with a search for lower electronic states, in the DFT code, 7 runs (108 to 121 atoms): 25 to 43 s each on one H200.", "RPBE single point, with a search for lower electronic states, in the DFT code (108 atoms): 30 s on one H100.", "r²SCAN relaxation, 6 runs (120 to 121 atoms): 15 to 28 s each on one H200.", "r²SCAN relaxation (121 atoms): 406 s on 16 vCPUs (AMD EPYC)."]}